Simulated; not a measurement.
{"what": "The passage of one Mn atom through graphene with a six-atom hole (one ring) whose 6 rim atoms are replaced by O.", "series": ["Metals through graphene with a six-atom hole (one ring) whose 6 rim atoms are replaced by O (the metal changes)", "Mn through openings in graphene (the opening changes)"], "method": "Plane-wave PAW DFT in our DFT code, with a smooth cutoff about 540 eV, Gaussian smearing of 0.05 eV, a dipole correction and a search for lower electronic states at each minimum and top. Structures, and every value that names no other method, are from r²SCAN+rVV10 on a shifted 2×2 k-mesh, at its own lattice constant. The values of HSE06+rVV10, rev-vdW-DF2, RPBE are single points at those structures, and not their own minima or saddles. HSE06's rVV10 has our DFT code's own fitted damping. RPBE has no dispersion. Each value under energies includes the change that r²SCAN+rVV10 gave on a shifted 4×4 k-mesh. The periodic cell is neutral, with one guest, and the sheet free-standing, with no substrate, metal film or field. Energies are static, with no zero-point or thermal terms, and with collinear spin and no spin–orbit coupling.", "search": "The learned potential PET-MAD-S 1.6 proposed the structures: it dropped the atom on up to ten spots of each face (or of one, where they're alike) and put it at 16 random places in the sheet, all within 3.4 Å of the defect's middle, and relaxed 1 way through, of which 1 had its minima relaxed in DFT. The minima and tops given here were then relaxed in r²SCAN+rVV10, with every atom free and the cell fixed, the tops by a climbing elastic band. The atom was also dropped into the widest channel in r²SCAN+rVV10 itself. The path is the lowest over all those hops, which may be joined through copies by symmetry. Hops that looked far lower than the highest weren't climbed. No path was tried on which the atom stays behind in place of one of the sheet's, so a lower route may exist. The hops include a band down the opening's middle, which r²SCAN+rVV10 climbed with no proposal.", "lab_check": "The barriers are unchecked, as we found no measured one for a metal's passage through a known opening. Against related measurements, mostly on supported sheets or bulk crystals, r²SCAN+rVV10 missed two of our marks. Taking a top under the free atom's energy plus 0.3 eV as passable, it gave 4 of 5 reported outcomes (3 of them inferred with DFT's help), but not the only one that was blocked, Au at bilayer silica. For K on graphene it gave a binding 46% (0.46 eV) stronger, and a height just over 7% lower, than those on graphite, against marks of 25% and 7%. It met our marks on 6 bond lengths in graphene's holes (1.2% off on average; 4 are EXAFS fits of N-doped carbon powders) and on adatoms' sites and magnetism (5 of 6 right, but not Co's site).", "known_errors": "The search can miss a lower path or minimum. A second one, with other random starts and twice the effort, moved 5 of 58 random cases' barriers by over 0.1 eV: one down by 0.4 eV (53%), and four up by 8 to 14%. Another learned potential led DFT to a barrier over 0.1 eV lower in 2 of 27 (by 4 to 5%), and to such a deeper minimum in 1 of 28 (by 7% of its binding). Cells about twice as large moved 10 barriers by 0.05 eV on average (1.5% of their mean, but 45% of the smallest), and their binding energies by up to 7%, though the cases that depend most on the k-mesh weren't among them. In 4 cases VASP, on the same structures, differed by up to 0.02 eV in the barrier (at most 8%) and up to 0.13 eV in the binding energy (29% of that one).", "definitions": "A minimum counts if the guest has pulled none of the sheet's atoms from its place and lies within 4.2 Å of the defect's axis, or else only where no other was found. A landing is the lowest such one that an atom dropped from that side relaxed into, which can lie within the sheet, or at which the proposed paths stopped at over 0.5 Å from the middle on that side, if the way from there has the same top. A barrier is the path's top over that landing, so it leaves out the energy to get away again afterwards. The binding energy is the free atom's and the empty sheet's, less that of the deepest minimum that counts, which needn't lie on the path. A height is over the sheet's middle plane, as that lies about the atom. The solid metal is Mn started in its antiferromagnetic γ form, which in r²SCAN+rVV10 slides to bcc.", "empty_sheet": {"cell": "C60O6", "unstrained_lattice_constant_A": 2.455, "faces_are_alike": true, "widest_straight_channel_radius_to_the_nuclei_A": 2.83, "buckling_A": 0.0, "cell_moment_muB": {"r²SCAN+rVV10": 0.0, "HSE06+rVV10": 0.0, "rev-vdW-DF2": 0.0, "RPBE": 0.0}, "work_function_of_the_upper_face_eV": 4.06, "about": "This is the lowest form that was found from starts near the plain cut. One whose atoms have hopped to other sites could be lower.", "largest_move_as_the_opening_relaxed_A": 0.04}, "free_atom_moment_muB": {"r²SCAN+rVV10": 5.0, "HSE06+rVV10": 5.0, "rev-vdW-DF2": 5.0, "RPBE": 5.0}, "outcome": "In its deepest minimum the guest has opened a bond of the sheet, and pushed one O 1.6 Å from its site. That minimum still counts, as each atom keeps at least half of its bonds.", "energies": {"barrier_from_above_eV": {"r²SCAN+rVV10": 1.1, "HSE06+rVV10": 1.13, "rev-vdW-DF2": 1.07, "RPBE": 1.05}, "binding_energy_eV": {"r²SCAN+rVV10": 1.13, "HSE06+rVV10": 0.69, "rev-vdW-DF2": 0.88, "RPBE": 0.46}, "top_over_the_free_atom_eV": {"r²SCAN+rVV10": -0.03, "HSE06+rVV10": 0.43, "rev-vdW-DF2": 0.18, "RPBE": 0.6}, "deepest_minimum_over_the_solid_metal_eV": {"r²SCAN+rVV10": 2.32}, "top_over_the_solid_metal_eV": {"r²SCAN+rVV10": 3.43}, "deepest_minimum_over_an_adatom_on_the_perfect_sheet_eV": {"r²SCAN+rVV10": -0.72, "HSE06+rVV10": -0.66, "rev-vdW-DF2": -0.69, "RPBE": -0.69}, "top_over_an_adatom_on_the_perfect_sheet_eV": {"r²SCAN+rVV10": 0.39, "HSE06+rVV10": 0.47, "rev-vdW-DF2": 0.38, "RPBE": 0.36}}, "agreement": {"barrier_from_above": "The 4 functionals span 0.08 eV (7% of r²SCAN+rVV10's value), and agree on the sign.", "binding_energy": "The 4 functionals span 0.67 eV (59% of r²SCAN+rVV10's value), and agree on the sign.", "top_over_the_free_atom": "The 4 functionals span 0.63 eV, and differ in sign."}, "rates": {"about": "log₁₀ of the passages a second of an atom at the upper landing, by Arrhenius's law with an assumed, and not calculated, attempt frequency of 10¹³ per second. It leaves out getting away on the far side, and the atom's leaving by easier ways.", "at_100_C": {"r²SCAN+rVV10": -1.9, "HSE06+rVV10": -2.3, "rev-vdW-DF2": -1.5, "RPBE": -1.2, "spread_in_decades": 1.1}, "at_400_C": {"r²SCAN+rVV10": 4.8, "HSE06+rVV10": 4.5, "rev-vdW-DF2": 5.0, "RPBE": 5.1, "spread_in_decades": 0.6}}, "landing_from_above": {"height_A": 0.42, "nearest_neighbours_A": {"O": [1.93], "C": [2.03, 2.32]}, "guest_hirshfeld_moment_muB": 4.6, "guest_bader_charge_e": 1.25, "sheet_bonds_opened": ["C–O from 1.39 to 2.67 Å"], "largest_move_of_a_sheet_atom_A": 1.61, "cell_moment_muB": {"r²SCAN+rVV10": 5.0, "HSE06+rVV10": 5.0, "rev-vdW-DF2": 5.0, "RPBE": 5.0}, "work_function_of_the_upper_face_eV": 4.02}, "top_of_the_path": {"height_A": -1.61, "nearest_neighbours_A": {"O": [2.12], "C": [2.16]}, "guest_hirshfeld_moment_muB": 5.36, "guest_bader_charge_e": 0.73, "largest_move_of_a_sheet_atom_A": 0.38, "cell_moment_muB": {"r²SCAN+rVV10": 5.0, "HSE06+rVV10": 5.0, "rev-vdW-DF2": 5.0, "RPBE": 5.0}, "work_function_of_the_upper_face_eV": 3.85, "energy_of_bending_the_sheet_alone_eV": 1.32}, "path": {"about": "From above to below, in r²SCAN+rVV10, without the finer mesh. Energies count from the landing from above, and the images' include the smearing's entropy.", "steps": [{"minimum_eV": 0.0, "height_A": 0.42, "nearest_neighbours_A": {"O": [1.93], "C": [2.03, 2.32]}}, {"hop": "climbed", "top_eV": 1.11, "images_height_A": [0.42, 1.24, 1.26, -0.78, -1.61, -0.8, -0.42], "images_eV": [0.0, 0.59, 0.92, 0.79, 1.11, 0.17, 0.0], "images_cell_moment_muB": [5.0, 5.0, 5.3, 5.9, 5.0, 5.0, 5.0], "its_dips_relaxed": [{"minimum_eV": 0.77, "height_A": -0.35, "nearest_neighbours_A": {"O": [2.35, 2.35]}}]}, {"minimum_eV": 0.0, "height_A": -0.42, "nearest_neighbours_A": {"O": [1.93], "C": [2.03, 2.32]}}], "higher_paths_tops_eV": [1.27, 1.49]}, "structures": {"about": "Cartesian positions in Å, from r²SCAN+rVV10, of the guest and of 24 of the sheet's atoms about its way.", "cell": [[14.728, 0.0, 0.0], [-7.364, 12.755, 0.0], [0.0, 0.0, 14.0]], "empty": ["C -1.21 3.51 0.00", "O 0.00 2.83 0.00", "C -1.23 4.93 0.00", "C 2.43 -2.80 0.00", "O 2.45 -1.41 0.00", "O 2.45 1.41 0.00", "C 3.64 0.70 0.00", "C 1.21 3.51 0.00", "C 2.43 2.80 0.00", "C 1.23 4.93 0.00", "C 3.64 -0.70 0.00", "C 4.89 -1.40 0.00", "C 4.89 1.40 0.00", "C 3.66 3.53 0.00", "C 4.90 2.83 0.00", "C -3.64 0.70 0.00", "C -2.43 -2.80 0.00", "C -1.21 -3.51 0.00", "C -3.64 -0.70 0.00", "O -2.45 -1.41 0.00", "O -2.45 1.41 0.00", "C -2.43 2.80 0.00", "O 0.00 -2.83 0.00", "C 1.21 -3.51 0.00"], "landing_from_above": ["Mn 1.67 0.91 0.03", "C -1.23 3.52 -0.16", "O 0.00 2.88 -0.36", "C -1.23 4.94 -0.04", "C 2.45 -2.85 0.23", "O 2.49 -1.47 0.34", "O 2.24 1.89 -1.53", "C 3.65 0.60 0.33", "C 1.20 3.63 -0.36", "C 2.36 2.97 -0.78", "C 1.22 4.99 -0.08", "C 3.74 -0.77 0.31", "C 4.94 -1.47 0.23", "C 4.85 1.36 0.09", "C 3.64 3.55 -0.36", "C 4.85 2.79 -0.15", "C -3.64 0.70 -0.03", "C -2.41 -2.80 0.06", "C -1.20 -3.52 0.08", "C -3.63 -0.70 0.03", "O -2.43 -1.41 0.04", "O -2.44 1.41 -0.11", "C -2.44 2.80 -0.09", "O 0.02 -2.84 0.14", "C 1.23 -3.54 0.15"], "top_of_the_path": ["Mn 1.58 1.30 -1.56", "C -1.23 3.52 -0.05", "O 0.00 2.84 -0.10", "C -1.23 4.94 -0.01", "C 2.44 -2.82 0.06", "O 2.46 -1.43 0.11", "O 2.46 1.31 0.37", "C 3.66 0.66 0.14", "C 1.21 3.56 -0.02", "C 2.39 2.84 -0.29", "C 1.22 4.96 0.02", "C 3.67 -0.74 0.09", "C 4.91 -1.43 0.04", "C 4.88 1.39 0.01", "C 3.65 3.54 -0.13", "C 4.88 2.83 -0.05", "C -3.64 0.71 -0.04", "C -2.43 -2.80 0.00", "C -1.21 -3.50 0.01", "C -3.64 -0.70 -0.02", "O -2.44 -1.41 -0.01", "O -2.45 1.42 -0.06", "C -2.44 2.81 -0.04", "O 0.01 -2.82 0.03", "C 1.21 -3.51 0.04"]}, "run_times": ["relaxation with r²SCAN+rVV10 in our DFT code (2 atoms): 4 s on 8 vCPUs (AMD EPYC).", "starting structures, relaxed by the learned potential PET-MAD-S 1.6 (66 atoms): 47 s on 4 vCPUs (AMD EPYC).", "r²SCAN+rVV10 relaxations in our DFT code, with searches for lower electronic states, 8 runs (66 to 67 atoms): 65 to 295 s each on 16 vCPUs (AMD EPYC, Intel Xeon).", "a search for resting places and paths, by the learned potential PET-MAD-S 1.6 (67 atoms): 255 s on 8 vCPUs (AMD EPYC).", "r²SCAN+rVV10 climbing elastic band in our DFT code, with a search for lower electronic states at its top, 3 runs (67 atoms): 3,117 to 3,616 s each on 16 vCPUs (AMD EPYC, Intel Xeon).", "single points in our DFT code, with searches for lower electronic states, by r²SCAN+rVV10, rev-vdW-DF2, RPBE, 4 runs (1 to 67 atoms): 77 to 294 s each on 16 vCPUs (AMD EPYC, Intel Xeon).", "HSE06+rVV10 single point in our DFT code, started from r²SCAN+rVV10's, with searches for lower electronic states, 3 runs (1 to 67 atoms): 23 to 25 s each on one H200.", "HSE06+rVV10 single point in our DFT code, started from r²SCAN+rVV10's, with searches for lower electronic states (67 atoms): 1,092 s on 16 vCPUs (Intel Xeon).", "single points in our DFT code, with searches for lower electronic states, by r²SCAN+rVV10 (66 atoms): 54 s on 16 vCPUs (AMD EPYC).", "r²SCAN+rVV10 relaxation of the solid metal in our DFT code (2 atoms): 43 s on 8 vCPUs (AMD EPYC)."]}